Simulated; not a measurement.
{"formula": "BaSnS3", "space_group": "Pnma", "property": "Seebeck coefficient against doping and temperature", "of": {"carriers": "holes"}, "method": {"name": "Boltzmann equation at a constant relaxation time, on HSE06's bands with spin–orbit coupling, as our own script fitted them to its levels and r²SCAN's", "program": "The DFT code and BoltzTraP2 26.3.1"}, "notes": ["BoltzTraP2 interpolated the bands from 259 k-points that symmetry leaves distinct, and misses further points near the edges by about 1 meV.", "Each mass is that of one parabolic band with as many holes and the same conductivity or Seebeck coefficient.", "While one sign of carrier conducts, the coefficient depends on how the relaxation time changes with energy, and not on its length. The second set of values has scattering in proportion to the density of states, which in doped crystals missed measurements by more, nearly always falling short, and sometimes had the wrong sign.", "The highest power factor is sought among the dopings of 10¹⁷ to 10²¹ per cm³ that give the coefficient the carriers' own sign, and leave the Fermi level within 0.5 eV of the gap.", "Doping only moves the Fermi level in the static crystal's bands, which is crude at 10²¹ per cm³. Phonon drag and polarons are left out, and whether the crystal can be so doped or so heated isn't calculated.", "The remaining notes are on the crystal's structure and ground state.", "The gap in r²SCAN+rVV10 is typically 20 to 30% too narrow, by our tests."], "caution": "Some of these results are doubtful; see the notes after them.", "structure": {"cell": {"a": 8.533, "b": 3.933, "c": 14.56}, "sites": [["Ba", "4c", 0.0775, 0.25, 0.174], ["Sn", "4c", 0.3322, 0.25, 0.9427], ["S", "4c", 0.21, 0.25, 0.7903], ["S", "4c", 0.3387, 0.25, 0.5025], ["S", "4c", 0.4719, 0.25, 0.1011]], "relaxed_in": "r²SCAN+rVV10", "starting_structure": "a calculated one from the Materials Project"}, "values": {"net_doping_per_cm3": [1e+18, 1e+19, 1e+20, 1e+21], "seebeck_coefficient_microvolt_per_K": {"300 K": [612, 415, 221, 51], "600 K": [681, 482, 285, 97], "900 K": [720, 522, 324, 135]}, "seebeck_coefficient_with_scattering_by_density_of_states_microvolt_per_K": {"300 K": [569, 372, 187, 38], "600 K": [651, 453, 257, 72], "900 K": [689, 491, 293, 100]}, "seebeck_coefficient_by_axis_microvolt_per_K": {"a": {"300 K": [616, 418, 224, 55], "600 K": [685, 487, 289, 101], "900 K": [722, 524, 326, 134]}, "b": {"300 K": [609, 411, 217, 44], "600 K": [673, 475, 277, 89], "900 K": [713, 515, 318, 130]}, "c": {"300 K": [575, 378, 188, 68], "600 K": [688, 491, 299, 160], "900 K": [786, 589, 395, 232]}}, "conductivity_over_relaxation_time_1e18_per_ohm_m_s": {"300 K": [0.027, 0.27, 2.7, 22], "600 K": [0.024, 0.24, 2.4, 20], "900 K": [0.021, 0.21, 2.1, 18]}, "conductivity_over_relaxation_time_by_axis_1e18_per_ohm_m_s": {"a": {"300 K": [0.048, 0.48, 4.7, 42], "600 K": [0.044, 0.44, 4.3, 38], "900 K": [0.039, 0.39, 3.8, 34]}, "b": {"300 K": [0.032, 0.32, 3.1, 24], "600 K": [0.027, 0.27, 2.7, 21], "900 K": [0.023, 0.23, 2.3, 19]}, "c": {"300 K": [0.0015, 0.015, 0.13, 0.89], "600 K": [0.0011, 0.011, 0.11, 1.0], "900 K": [0.0012, 0.012, 0.12, 1.3]}}, "undoped_seebeck_coefficient_microvolt_per_K": {"900 K": -237}, "undoped_seebeck_coefficient_with_scattering_by_density_of_states_microvolt_per_K": {"900 K": -607}, "undoped_seebeck_coefficient_by_axis_microvolt_per_K": {"a": {"900 K": 580}, "b": {"900 K": -593}, "c": {"900 K": -812}}, "undoped_conductivity_over_relaxation_time_1e18_per_ohm_m_s": {"900 K": 0.00038}, "undoped_conductivity_over_relaxation_time_by_axis_1e18_per_ohm_m_s": {"a": {"900 K": 0.00036}, "b": {"900 K": 0.0007}, "c": {"900 K": 7e-05}}, "undoped_carriers_of_each_sign_per_cm3": {"900 K": 6800000000000000.0}, "fermi_level_below_the_valence_band_top_eV": {"300 K": [-0.12, -0.06, 0.01, 0.14], "600 K": [-0.3, -0.18, -0.05, 0.12], "900 K": [-0.49, -0.31, -0.13, 0.1]}, "conductivity_mass_in_electron_masses": {"300 K": [1.0, 1.0, 1.1, 1.3], "600 K": [1.2, 1.2, 1.2, 1.4], "900 K": [1.3, 1.3, 1.4, 1.6]}, "seebeck_mass_in_electron_masses": {"300 K": [2.5, 2.5, 2.5, 1.7], "600 K": [2.1, 2.1, 2.1, 1.7], "900 K": [1.9, 1.9, 1.9, 1.7]}, "highest_power_factor_over_relaxation_time_1e10_W_per_m_K2_s": {"300 K": 14, "600 K": 26, "900 K": 35}, "doping_at_that_power_factor_per_cm3": {"300 K": 2e+20, "600 K": 4e+20, "900 K": 6e+20}, "seebeck_coefficient_at_that_power_factor_microvolt_per_K": {"300 K": 160, "600 K": 175, "900 K": 176}, "gap_of_these_bands_eV": 1.68}, "ground_state": {"method": "r²SCAN+rVV10", "program": "dft", "energy_above_hull_meV_per_atom": 0, "magnetic_order": "none"}, "notes_on_the_results": {"notes": ["The bands are r²SCAN's, corrected by a fit to HSE06's own levels at 36 k-points. Near the edges the fit misses a point that is left out of it by about 6 meV, on average.", "The bands have a gap of 1.68 eV, against a gap of 1.17 eV in r²SCAN with spin–orbit coupling.", "Within 0.3 eV of their top, the valence bands have maxima at a point near k = (0, 0.14, 0) (2 valleys), at a point near k = (0, 0.16, 0.5) (2 valleys, 0.02 eV lower) and at Γ (one valley, 0.21 eV lower). Here k is in the reciprocal axes of the conventional cell. Near the conduction band's bottom the fit misses one of HSE06's own levels by 42 meV. Valleys with a barrier of under 15 meV between them count as one.", "The undoped values hang on the gap, and the coefficient above all on the assumption that electrons and holes have the same relaxation time. At 900 K they hold only for a perfect crystal, since a real one's defects can outnumber so few carriers. At 900 K the coefficient can be tens of μV/K off, since the sums count no state over 18 kT from the Fermi level. At 300 and 600 K the gap is too wide for the sums to give them.", "The values without an axis are for grains of all orientations side by side. It can conduct under 5% as well along c as it does at best, so the coefficient there is of little use."], "on_the_method": {"known_error": "In our only tests with gaps over 1 eV in r²SCAN, on three oxides and TiCoSb, whose gaps reach 2.2 eV, it fell short of all 14 measured coefficients, typically by a third."}}, "run_times": {"this_property": ["r²SCAN single point, 2 runs (20 atoms): 16 s (20 k-points) and 21 s (84 k-points) on 4 vCPUs (AMD EPYC).", "r²SCAN single point with band energies, 2 runs (20 atoms, 20 k-points): 7 s (bands at 25 k-points) and 12 s (bands at 46 k-points) on 16 vCPUs (AMD EPYC).", "r²SCAN single point with band energies (20 atoms, 20 k-points, bands at 7 k-points): 9 s on 4 vCPUs (AMD EPYC).", "r²SCAN+SOC single point with band energies, 8 runs (20 atoms, 20 k-points): from 16 s (bands at 4 k-points) to 69 s (bands at 67 k-points) on 16 vCPUs (AMD EPYC), summing to 6.2 min.", "Gaussian-process model of a hybrid's correction to the bands, 3 runs: 2 to 3 s each on 4 vCPUs (Intel Xeon), summing to 8 s.", "HSE06+SOC single point with band energies, 3 runs (20 atoms, 10 k-points, light settings): from 2.0 min (bands at 9 k-points) to 2.8 min (bands at 12 k-points) on 32 vCPUs (AMD EPYC), summing to 7.2 min.", "BoltzTraP2, band interpolation and Boltzmann transport (20 atoms, 18 bands, 259 irreducible k-points): 6 s on 4 vCPUs (Intel Xeon).", "BoltzTraP2, band interpolation and search for valleys (20 atoms, 18 bands, 259 irreducible k-points): 3 s on 4 vCPUs (Intel Xeon).", "Together these used 5.6 vCPU-hours."]}}